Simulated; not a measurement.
{"step": "H in a bond of the channel → H on the interface's O, in a cell of charge +1", "site": "one of the stack's own O atoms", "place": "0.2 Å into the Si from interface 1, Si(001) under Si₄O₅N₂", "stack": "Si₄O₅N₂ on Si(001)", "series": ["a proton that crosses the interface in a stack of Si₄O₅N₂ on Si(001)"], "model": "The clean cell has 236 atoms and is 11.5 × 11.5 Å in the plane. It repeats 18 Å of Si and 11 Å of amorphous Si₄O₅N₂, with no vacuum. In the plane the Si has r²SCAN's lattice constant (a = 5.444 Å). The film is one small, fully bonded network of about 2.4 g/cm³, which stands in for the glass. The channel's atoms with one, two and three bonds to O or N number 4, 4 and 1 at interface 1, and 4, 5 and 3 at interface 2. The cell is one of 48 networks that were annealed by switching bonds under a model of springs, with six H atoms on chosen sorts of site. The learned potential PET-MAD relaxed the lowest, and r²SCAN chose among eight for a low energy, a clean gap, a small field in the channel and a usual density. The cell was aged until 47 anneals and pushes with PET-MAD proposed nothing that r²SCAN put 0.01 eV lower. r²SCAN then relaxed its atoms and its period. A real interface has many local structures, and this is only one.", "method": "Plane-wave PAW DFT in our DFT code, with waves that fade out about a cutoff of 510 eV and end at 561, the one k-point (¼, ¼, ¼) and 0.01 eV of Gaussian smearing. A model of springs sketched routes for this step, with its possible partners and the sides from which they meet. A learned potential followed those, and proposed 3 routes. The meta-GGA r²SCAN took a single point at each one's top, and relaxed the ends of each, with all atoms free in a fixed lattice. It ran a climbing-image nudged elastic band of five inner images on 2 of them, and the one with about the lowest top is given, with a preference for the named bonds and for low ends. The screened hybrid HSE06 then relaxed that route's ends and band again. The values in the double range-separated hybrid HISS are single points on HSE06's structures. A charge's periodic images are removed by this study's own solution of Komsa and Pasquarello's model for layered dielectrics. A band edge is the bulk's in the same functional, lined up by the potential in its layer. Every functional's start, top and end were solved with a search for lower electronic states. This is one step at one site of one model, and another mechanism can be lower. The energies have no vibrations, tunnelling or temperature.", "known_errors": "Against 10 measured activation energies of H₂'s reaction with dangling bonds and of the H's loss, with zero-point terms, HSE06 was 0.35 eV off on average (16% of their size). That missed our marks, but beat predicting no change between like cases. The others' mean misses were: HISS 0.36 eV (17%), r²SCAN 0.39 eV (18%). At the Si and Ge of a channel, its barriers counted from H₂ in the gas were on average 0.33 eV too low (21%), and its energies to free an H atom 0.48 eV too high (18%). Some of the measured barriers count from H₂ dissolved in the oxide, which could move that first error by 0.1 eV (6%) either way. Those are all in Si, SiGe, SiC or SiO₂, and no other material's, passivant's or step's energy was checked. In 162 cases drawn at random, a wider search from another seed found a top over 0.1 eV lower in r²SCAN for 11, by up to 1.05 eV (65% of its barrier). In 124 cases, VASP's r²SCAN barrier on the same structures differed by 0.01 eV on average (0.9%).", "notes": ["In HSE06 and r²SCAN the program warned that an end may lie above its minimum, which would make the barrier from it too low.", "In HSE06 the path passes a well of at least 0.35 eV, so it is more than one step, and only one of its tops was climbed.", "In r²SCAN the path passes a well of at least 0.49 eV, so it is more than one step, and only one of its tops was climbed.", "In r²SCAN another route's start, with the reactants placed otherwise, lies 0.35 eV under this one's, so the barrier from there is that much higher."], "conventions": "The reaction energy is the end's less the start's. Each is this route's own local minimum, with the reactants or the products side by side, and their lowest form can lie well under it. Atoms keep their numbers in the clean stack, but for added ones and the site's own H, which follow those, and z runs across the layers. Each near atom is given in one periodic image, so a bond may cross the cell's edge. An IAO charge is an atom's charge in our DFT code's intrinsic atomic orbitals. This thin cell's gap is wider than the bulk's, so it can hold a carrier on atoms that it would leave in a thick layer.", "bonds_in_HSE06": {"broken": ["Si106–H237", "Si115–H237"], "formed": ["Si106–Si115", "O199–H237"]}, "barrier_eV": {"HSE06": 0.88, "HISS": 1.03, "r²SCAN": 0.88}, "reverse_barrier_eV": {"HSE06": 1.16, "HISS": 1.28, "r²SCAN": 1.04}, "reaction_energy_eV": {"HSE06": -0.28, "HISS": -0.25, "r²SCAN": -0.16}, "agreement_of_the_functionals": {"spread_of_the_barrier": "0.15 eV, or 17% of HSE06's barrier", "all_give_the_reaction_energy_one_sign": true}, "paths": {"HSE06": {"distance_along_it_angstrom": [0.0, 1.69, 2.77, 4.45, 5.96, 7.09, 8.8], "uncorrected_energy_eV": [0.0, 0.56, 0.47, 0.21, 0.32, 0.88, -0.3], "lengths_angstrom": {"Si106–Si115": [2.77, 2.28, 2.27, 2.28, 2.28, 2.27, 2.27], "Si106–H237": [1.59, 1.58, 1.57, 2.68, 3.42, 3.38, 3.86], "Si115–H237": [1.56, 2.41, 2.99, 3.19, 3.11, 2.7, 2.42], "O199–H237": [2.5, 2.71, 2.9, 2.63, 2.46, 1.33, 1.03]}}, "r²SCAN": {"distance_along_it_angstrom": [0.0, 1.53, 2.64, 4.19, 5.83, 6.91, 8.6], "uncorrected_energy_eV": [0.0, 0.59, 0.53, 0.13, 0.1, 0.88, -0.18], "lengths_angstrom": {"Si106–Si115": [2.78, 2.3, 2.27, 2.28, 2.28, 2.27, 2.27], "Si106–H237": [1.59, 1.6, 1.59, 2.82, 3.52, 3.38, 3.87], "Si115–H237": [1.56, 2.24, 2.75, 3.33, 3.15, 2.69, 2.43], "O199–H237": [2.49, 2.62, 2.59, 2.78, 2.44, 1.32, 1.05]}}}, "hydrogen's_vibrations_in_r²SCAN": {"moving_atoms_with_all_others_held": ["H237"], "harmonic_modes_per_cm": {"start": [605, 1239, 2023], "top": ["1249i", 891, 1126], "end": [1086, 1335, 2160]}, "zero_point_energy_to_add_eV": {"barrier": {"H": -0.115, "D": -0.081}, "reverse_barrier": {"H": -0.159, "D": -0.112}, "reaction_energy": {"H": 0.044, "D": 0.031}}}, "rates": {"about": "Estimates as (kT/h) exp(−barrier/kT), with any zero-point term above, and with no entropy or tunnelling. They are for atoms that already lie as at that end, so the supply of a reactant isn't in them. A barrier under 0.15 eV has none, nor has a path with no top between its ends, or an end that is held or that lies over a dip. The isotope ratio is from the harmonic partition functions of the modes above. An error of 0.1 eV is a factor of 18 at 125 °C, and of 6 at 400 °C.", "forward at 125 °C": {"log10_per_second": {"HSE06": 3.2, "HISS": 1.3, "r²SCAN": 3.2}, "spread_in_decades": 1.9, "rate_over_that_with_D_for_every_moving_H": 2.8}, "forward at 400 °C": {"log10_per_second": {"HSE06": 7.4, "HISS": 6.3, "r²SCAN": 7.4}, "spread_in_decades": 1.1, "rate_over_that_with_D_for_every_moving_H": 1.9}, "reverse at 125 °C": {"log10_per_second": {"HSE06": 0.2, "HISS": -1.3, "r²SCAN": 1.8}, "spread_in_decades": 3.1, "rate_over_that_with_D_for_every_moving_H": 3.7}, "reverse at 400 °C": {"log10_per_second": {"HSE06": 5.7, "HISS": 4.8, "r²SCAN": 6.6}, "spread_in_decades": 1.8, "rate_over_that_with_D_for_every_moving_H": 2.2}}, "electrons_in_HSE06": {"gap of Si, eV": 1.13, "start": {"iao_charges": {"H237": -0.11, "Si106": 0.15, "Si115": 1.15, "O199": -0.88}}, "top": {"iao_charges": {"H237": 0.18, "Si106": -0.12, "Si115": 0.88, "O199": -0.79}}, "end": {"iao_charges": {"H237": 0.39, "Si106": -0.13, "Si115": 0.85, "O199": -0.75}}}, "ends_in_HSE06": {"start": [{"atom": "H237", "bonds_angstrom": {"Si115": 1.56, "Si106": 1.593}, "bond_angles_degrees": [122.8]}, {"atom": "Si106", "bonds_angstrom": {"H237": 1.593, "Si98": 2.31, "Si99": 2.331, "Si114": 2.353}, "bond_angles_degrees": [82.4, 92.0, 102.4, 117.9, 125.8, 126.7]}, {"atom": "Si115", "bonds_angstrom": {"H237": 1.56, "O199": 1.65, "N136": 1.682, "Si100": 2.378}, "bond_angles_degrees": [87.1, 100.4, 102.2, 104.3, 117.2, 134.5]}, {"atom": "O199", "bonds_angstrom": {"Si115": 1.65, "Si182": 1.662}, "bond_angles_degrees": [147.1]}], "end": [{"atom": "H237", "bonds_angstrom": {"O199": 1.034}}, {"atom": "Si106", "bonds_angstrom": {"Si115": 2.268, "Si98": 2.302, "Si99": 2.324, "Si114": 2.344}, "bond_angles_degrees": [100.2, 100.7, 102.1, 103.1, 122.8, 123.8]}, {"atom": "Si115", "bonds_angstrom": {"N136": 1.692, "O199": 1.852, "Si106": 2.268, "Si100": 2.39}, "bond_angles_degrees": [91.8, 101.0, 108.7, 113.3, 120.8, 121.5]}, {"atom": "O199", "bonds_angstrom": {"H237": 1.034, "Si182": 1.745, "Si115": 1.852}, "bond_angles_degrees": [110.9, 111.6, 136.7]}]}, "near_atoms_in_HSE06_angstrom": {"start": {"H237": [0.28, 2.7, -1.65], "O199": [-0.16, 1.47, 0.48], "Si108": [-0.8, -1.34, -1.07], "Si117": [1.27, -1.33, 0.36], "O213": [1.8, -0.15, 1.4], "Si182": [-1.51, 1.28, 1.43], "Si115": [0.9, 2.52, -0.23], "Si99": [-0.95, 0.37, -2.77], "O187": [1.06, -2.61, 1.33], "N125": [-2.78, 0.06, 1.26], "O188": [-0.92, 0.95, 2.88], "Si106": [-1.27, 2.53, -1.95], "O205": [-2.34, 2.66, 1.23], "Si157": [2.46, 0.03, 2.91], "Si100": [3.01, 2.3, -1.3], "N136": [0.87, 4.11, 0.32], "Si114": [-2.8, 3.18, -0.28], "Si90": [1.03, 0.46, -4.07], "O202": [1.76, 1.21, 3.78], "Si87": [-2.87, 0.45, -4.13], "Si178": [1.28, 4.74, 1.85], "Si98": [-0.95, 4.48, -3.13], "Si92": [2.91, 4.14, -2.87], "Si116": [1.08, 5.78, -0.35], "Si89": [1.05, 4.29, -4.28], "Si86": [-2.93, 4.4, -4.32]}, "top, those over 0.1 Å from the start": {"H237": [0.0, 0.0, 0.0], "O199": [-0.17, 1.23, 0.47], "Si108": [-0.91, -1.26, -1.16], "Si117": [1.39, -1.32, 0.42], "O213": [1.91, -0.17, 1.46], "Si115": [0.69, 2.57, -0.46], "Si99": [-0.96, 0.48, -2.82], "Si106": [-1.08, 2.6, -1.88], "Si100": [2.91, 2.32, -1.31]}, "end, those over 0.1 Å from the start": {"H237": [0.67, 0.87, 1.14], "O199": [-0.05, 1.48, 0.72], "O213": [1.67, -0.12, 1.43], "Si182": [-1.59, 1.29, 1.51], "Si115": [0.72, 2.67, -0.48], "O188": [-1.0, 0.97, 2.96], "Si106": [-1.09, 2.55, -1.85]}}, "other_routes_in_r²SCAN": ["Its top lies 0.25 eV over the given one's."], "run_times": ["r²SCAN relaxation in our DFT code (236 atoms): 60 s on 16 vCPUs (AMD EPYC).", "r²SCAN single point with a search for lower states in our DFT code, 4 runs (236 to 237 atoms): 93 to 265 s each on 16 vCPUs (AMD EPYC, Intel Xeon).", "sketches of the reaction's routes from a model of springs: 5 s on 2 vCPUs (AMD EPYC).", "searches for saddles and their ends with a learned potential, and not DFT (237 atoms): 33 s on one shared H100.", "r²SCAN single point in our DFT code, 3 runs (237 atoms): 40 to 99 s each on 16 vCPUs (AMD EPYC, Intel Xeon).", "r²SCAN relaxation of a reaction's end in our DFT code, 6 runs (237 atoms): 60 to 205 s each on 16 vCPUs (AMD EPYC, Intel Xeon).", "r²SCAN elastic band in our DFT code, 2 runs (237 atoms): 554 to 930 s each on 16 vCPUs (AMD EPYC).", "HSE06 relaxation in our DFT code (236 atoms): 245 s on 16 vCPUs (AMD EPYC).", "HSE06 single point with a search for lower states in our DFT code (236 atoms): 29 s on one H200.", "HSE06 relaxation of a reaction's end in our DFT code, 2 runs (237 atoms): 202 to 748 s each on 16 vCPUs (AMD EPYC, Intel Xeon).", "HSE06 elastic band in our DFT code (237 atoms): 3,116 s on 32 vCPUs (Intel Xeon).", "HSE06 single point with a search for lower states in our DFT code, 3 runs (237 atoms): 412 to 554 s each on 32 vCPUs (AMD EPYC).", "HISS single point with a search for lower states in our DFT code, 3 runs (237 atoms): 627 to 898 s each on 32 vCPUs (AMD EPYC, Intel Xeon).", "HISS single point with a search for lower states in our DFT code (236 atoms): 48 s on one H200.", "r²SCAN displacements of hydrogen in our DFT code, 3 runs (237 atoms): 154 to 377 s each on 16 vCPUs (AMD EPYC, Intel Xeon)."]}